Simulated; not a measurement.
{"material": "amorphous Ge₄₄Te₄₅Se₁₁", "nominal_atomic_percent": {"Ge": 44.0, "Se": 11.0, "Te": 45.0}, "how_its_cells_were_made": "A learned potential (a NEP) cooled 6 melts of about 100 atoms (starting temperature 1200 K) at 0.7 to 2.1 K/ps, under 0.3 GPa, and another, PET-MAD, annealed them. VASP, in r²SCAN+rVV10 without spin, then relaxed each glass's atoms and volume at 0 K. The melts were cooled under a load, which was chosen to bring six trial glasses near their measured densities. So fast a quench leaves more disorder than a real glass has, and the composition may really crystallise or unmix.", "cell": "Number 2 of 6. One cell's values scatter about the glass's.", "atoms_in_the_cell": {"Ge": 44, "Se": 11, "Te": 45}, "structure": {"method": "A learned potential's quench, last relaxed in r²SCAN+rVV10 by our DFT code.", "cubic_cell_side_angstrom": 14.524, "positions_angstrom": {"Ge": [[3.25, 1.94, 11.17], [3.23, 10.12, 10.52], [2.1, 10.81, 6.47], [6.89, 11.77, 3.76], [11.71, 8.67, 13.0], [7.27, 11.89, 14.36], [4.83, 12.32, 8.18], [7.63, 1.51, 13.23], [4.43, 11.25, 12.35], [7.4, 9.52, 10.53], [13.72, 6.49, 12.09], [4.46, 6.24, 2.62], [8.55, 3.74, 6.57], [12.77, 8.53, 2.57], [0.34, 12.48, 3.45], [12.25, 8.88, 6.7], [5.84, 8.1, 5.18], [2.43, 4.17, 9.97], [7.59, 12.17, 10.15], [1.97, 3.96, 2.68], [10.21, 11.7, 2.15], [2.54, 8.55, 5.42], [9.98, 3.66, 0.08], [6.87, 5.36, 0.24], [8.24, 6.36, 10.92], [2.11, 4.67, 13.9], [10.9, 11.12, 10.58], [2.82, 13.61, 8.99], [10.63, 6.14, 14.05], [5.37, 4.13, 4.99], [1.65, 6.52, 2.49], [1.81, 14.4, 6.72], [11.2, 2.02, 8.04], [9.06, 7.97, 8.25], [8.29, 0.11, 1.84], [12.82, 4.48, 5.26], [9.46, 3.95, 10.41], [1.41, 3.06, 6.54], [9.15, 8.54, 4.37], [14.37, 10.85, 14.35], [2.28, 13.96, 0.36], [2.21, 7.97, 11.13], [4.46, 3.27, 8.46], [12.23, 4.8, 2.78]], "Se": [[4.89, 6.74, 0.3], [7.93, 2.44, 1.11], [5.14, 1.38, 9.8], [8.37, 6.93, 13.43], [1.31, 2.69, 0.75], [7.01, 13.14, 8.0], [3.98, 12.24, 5.92], [7.45, 9.68, 5.98], [4.37, 3.52, 2.66], [5.86, 9.33, 12.48], [12.04, 10.04, 0.62]], "Te": [[11.36, 10.26, 4.49], [9.6, 13.44, 14.43], [11.81, 4.31, 9.21], [4.1, 2.66, 13.6], [5.06, 9.74, 8.74], [13.23, 10.61, 11.55], [3.97, 6.08, 10.96], [7.98, 9.98, 1.98], [0.4, 7.17, 4.83], [7.2, 2.19, 4.89], [3.16, 11.29, 0.08], [10.61, 6.78, 6.24], [13.93, 6.01, 1.13], [10.37, 6.62, 2.18], [11.84, 2.56, 1.46], [6.46, 4.95, 8.02], [1.35, 11.28, 9.02], [5.99, 13.34, 11.97], [13.99, 13.66, 0.04], [12.32, 14.28, 8.75], [8.64, 1.94, 8.69], [0.39, 4.02, 11.87], [9.12, 13.52, 4.09], [9.44, 10.18, 12.51], [7.06, 6.16, 3.89], [5.9, 13.6, 1.59], [2.06, 14.14, 11.5], [9.93, 13.55, 10.48], [10.19, 2.2, 12.39], [14.33, 12.04, 5.97], [0.24, 1.47, 8.36], [3.79, 1.88, 6.23], [10.73, 7.19, 10.35], [10.27, 10.45, 8.07], [0.79, 10.17, 2.4], [2.37, 14.03, 3.09], [0.09, 7.62, 9.67], [6.37, 3.86, 12.39], [0.23, 2.61, 4.24], [4.07, 6.93, 6.77], [4.15, 9.27, 3.47], [11.26, 2.24, 5.44], [1.1, 7.96, 13.45], [12.77, 13.71, 2.54], [1.08, 5.35, 7.95]]}}, "density": {"method": "The volume that VASP's r²SCAN+rVV10 gave after the learned potential's quench.", "known_error": "It was about 4% under the measured density in 32 chalcogenide glasses and films.", "g_per_cm3": 5.31}, "thermal_conductivity": {"method": "Calculated by the harmonic theory of Allen and Feldman, in r²SCAN+rVV10 without spin, by our plane-wave PAW DFT code. That relaxed the cell's atoms again at its volume, to 0.003 eV/Å, and found its force constants by perturbation theory, at 300 eV and Γ. They were interpolated to 4×4×4 wavevectors. The long-ranged forces of the Born charges are left out in this cell, where the filled and empty levels at that k-point, which may be a defect's, lie within 0.5 eV, and the levels there are smeared by 0.05 eV. A mode's diffusivity sums its couplings to the others by the heat flux, and we gave that sum's delta function a Gaussian's standard deviation of 0.33 meV, which is four spacings of the lower half of the modes. The modes have Bose–Einstein statistics, and the structure is frozen at every temperature. Anharmonicity, the long free paths of sound waves, any electrons' heat and a film's interfaces are left out.", "known_error": "It usually reads low, and it failed its check on changes. For about 35 chalcogenide glasses and films at room temperature, it gave a median of about 0.75 of the measured value, and 0.6 to 1.15 for eight in ten. Most bulk selenides read about 0.7, as did Ge₂Sb₂Te₅, the best-measured film, while one laboratory's films and two Te-rich glasses mostly read high. It followed the changes among bulk Ge–Ga–Se glasses, but among like tellurides it did worse than assuming none. Other temperatures are unchecked, and many such glasses soften or crystallise below 600 K.", "at_300_k_w_per_m_k": 0.152, "along_x_y_and_z_at_300_k_w_per_m_k": [0.147, 0.145, 0.164], "by_temperature_w_per_m_k": {"100 K": 0.141, "150 K": 0.147, "200 K": 0.15, "250 K": 0.151, "300 K": 0.152, "400 K": 0.153, "500 K": 0.153, "600 K": 0.153}}, "notes_on_the_results": {"remarks": ["2 of the 6 melts showed Bragg peaks at first, and ended amorphous only when cooled again, faster."]}, "run_times": ["r²SCAN+rVV10 relaxation, perturbation theory and Allen–Feldman sums in our DFT code (100 atoms): 1,097 s on 16 vCPUs (AMD EPYC)."]}